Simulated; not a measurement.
{"formula": "KCeCuTe3", "space_group": "Cmcm", "property": "electric field gradients and quadrupole couplings", "method": {"name": "r²SCAN+rVV10", "program": "dft", "known_error": "In our tests on 74 crystals, 83 quadrupole couplings of various elements lay typically 10% from the measured ones, and within 25% four times in five, though small ones can be far off."}, "notes": ["The gradients are for atoms at rest. Vzz is the tensor's principal value of largest size. A coupling is the size of eQVzz/h, for the isotope's tabulated quadrupole moment Q (Stone, IAEA, INDC(NDS)-0833, 2021). A site's number counts its element's sites in the structure's order.", "Spin–orbit coupling is left out, which can move the gradients at and beside Ce and Te. In our tests it moved some heavy elements' by next to nothing, and Bi's in Bi₂Se₃ by over half.", "The remaining notes are on the crystal's structure and ground state.", "r²SCAN leaves the 4f electron of trivalent Ce at the Fermi level, which can make an insulator a metal. A partly filled 4f shell has several states in r²SCAN, and a calculation can end in one that is up to 0.1 eV per atom above the lowest.", "r²SCAN+rVV10 puts Cu's and Ag's filled d levels too high, so such a compound's gap is typically 0.6 to 1.1 eV too narrow, and can close."], "caution": "The crystal's structure or ground state is in some doubt; see the notes after the results.", "values": {"sites": {"K": {"Vzz_1e21_V_per_m2": 0.32, "asymmetry": 0.21, "isotope": "39K", "quadrupole_coupling_size_MHz": 0.47, "highest_NQR_line_MHz": 0.236}, "Ce": {"Vzz_1e21_V_per_m2": null}, "Cu": {"Vzz_1e21_V_per_m2": -0.22, "asymmetry": 0.58, "Vzz_axis": "along a", "isotope": "63Cu", "quadrupole_coupling_size_MHz": 1.19, "highest_NQR_line_MHz": 0.627}, "Te1": {"Vzz_1e21_V_per_m2": 13.5, "asymmetry": 0.69}, "Te2": {"Vzz_1e21_V_per_m2": 14.5, "asymmetry": 0.05}}}, "structure": {"cell": {"a": 4.361, "b": 15.228, "c": 11.458}, "sites": [["K", "4c", 0, 0.2529, 0.25], ["Ce", "4a", 0, 0, 0], ["Cu", "4c", 0, 0.5325, 0.25], ["Te", "4c", 0, 0.9318, 0.25], ["Te", "8f", 0, 0.3667, 0.566]], "relaxed_in": "r²SCAN+rVV10", "starting_structure": "a guess, made by putting other elements into another crystal's structure, and relaxing or resizing it with learned potentials"}, "ground_state": {"method": "r²SCAN+rVV10", "program": "dft", "energy_above_hull_meV_per_atom": 18, "magnetic_order": "none"}, "notes_on_the_results": {"notes": ["In 10²¹ V/m², Vzz comes out as +1.55 (asymmetry 0.50) at Ce. That isn't given as a value, since the f shell may be partly filled, and this calculation can't be relied on for which of its orbitals are filled.", "By Löwdin's projections, Cu's d orbitals hold 9.78 electrons, and dxy + dx²−y² − (dxz + dyz)/2 − dz² is −0.02, with z along the axis of Vzz. These counts move charge from anions to cations, so they compare only between sites with like neighbours, and to about 0.03 electron. A positive imbalance makes Vzz more positive, but uneven p orbitals, which aren't counted, often outweigh it.", "The remaining notes are on the crystal's structure and ground state.", "Its Ce comes out tetravalent, with no moment, which is doubtful in a compound without N, O, F or Cl: in our tests Ce was trivalent in all 30 such compounds that had a gap and a measured structure, though most of their formulas ask for that. So the real crystal, if it exists, may have moments on Ce, and then a narrower gap or none, whatever the method's usual error."]}, "run_times": {"this_property": ["r²SCAN+rVV10 single point with electric field gradients (12 atoms, 120 k-points): 95 s on 4 vCPUs (AMD EPYC).", "r²SCAN+rVV10 single point (12 atoms, 120 k-points): 89 s on 4 vCPUs (AMD EPYC).", "Together these used 12 vCPU-minutes."]}}